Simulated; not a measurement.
{"formula": "Ca4Bi2O", "space_group": "I4/mmm", "property": "infrared spectrum", "method": {"name": "r²SCAN+rVV10, from the harmonic vibrations at Γ and the Born charges, with the response to a field in r²SCAN", "program": "dft", "known_error": "In our tests of r²SCAN on 200 measured infrared and Raman lines of 41 crystals, half of the frequencies were within 1.6% and nine in ten within 7%, soft ones worst, but no intensity was compared with a measurement."}, "notes": ["By symmetry, the optical modes are 2A1g + 2Eg, seen in Raman spectra alone; 3A2u + 4Eu, seen in infrared spectra alone; and B2u, seen in neither.", "The lines are at their harmonic, transverse frequencies. Stability away from Γ wasn't calculated. Only some are described one by one, mostly the strongest. Intensities are areas, averaged over directions and for a mole of the formula as it's written. A relative one has the largest as 100, and is null where symmetry forbids the line. Brackets give the direction of the field that is absorbed. Only the main shares of the kinetic energy are given. A line with no motion named may still stretch bonds.", "The values leave out spin–orbit coupling.", "The remaining notes are on the crystal's structure and ground state.", "Without spin–orbit coupling, the gap in r²SCAN+rVV10 of a compound of Pb, Bi or Po can be far wider than the real one, as it is in PbTe and Bi₂Te₃.", "With spin–orbit coupling a gap in r²SCAN+rVV10 is usually too narrow, so it needn't be nearer the real one than the gap without."], "structure": {"cell": {"a": 4.716, "c": 16.418}, "sites": [["Ca", "4c", 0, 0.5, 0], ["Ca", "4e", 0, 0, 0.1631], ["Bi", "4e", 0, 0, 0.3594], ["O", "2a", 0, 0, 0]], "relaxed_in": "r²SCAN+rVV10", "starting_structure": "a calculated one from the Materials Project"}, "values": {"infrared_active_lines": 7, "strongest_line_cm-1": 328, "its_intensity_km_per_mol": 1823, "total_intensity_km_per_mol": 3835, "highest_polar_longitudinal_frequency_cm-1": 374, "lines": [{"frequency_cm-1": 63, "symmetry": "Eg", "relative_intensity": null, "raman_active": true, "kinetic_energy": "Bi 93%"}, {"frequency_cm-1": 74, "symmetry": "A2u (∥ c)", "relative_intensity": 31, "raman_active": false, "kinetic_energy": "Ca 55%, O 44%", "motion": "stretches Ca–O"}, {"frequency_cm-1": 124, "symmetry": "Eu (⊥ c)", "relative_intensity": 35, "raman_active": false, "kinetic_energy": "Ca 66%, Bi 29%"}, {"frequency_cm-1": 145, "symmetry": "A2u (∥ c)", "relative_intensity": 8, "raman_active": false, "kinetic_energy": "Ca 58%, Bi 29%"}, {"frequency_cm-1": 148, "symmetry": "Eu (⊥ c)", "relative_intensity": 3, "raman_active": false, "kinetic_energy": "Ca 99%"}, {"frequency_cm-1": 246, "symmetry": "Eu (⊥ c)", "relative_intensity": 14, "raman_active": false, "kinetic_energy": "Ca 96%"}, {"frequency_cm-1": 303, "symmetry": "A2u (∥ c)", "relative_intensity": 20, "raman_active": false, "kinetic_energy": "Ca 60%, O 40%"}, {"frequency_cm-1": 328, "symmetry": "Eu (⊥ c)", "relative_intensity": 100, "raman_active": false, "kinetic_energy": "O 88%", "motion": "stretches Ca–O"}], "all_absorbing_lines_cm-1": [74, 124, 145, 148, 246, 303, 328], "their_relative_intensities": [31, 35, 8, 3, 14, 20, 100]}, "ground_state": {"method": "r²SCAN+rVV10", "program": "dft", "energy_above_hull_meV_per_atom": 0, "magnetic_order": "none"}, "notes_on_the_results": {"notes": ["The Born charges, as means over directions and each element's atoms, are 2.28 for Ca, −2.89 for Bi and −3.35 for O."]}, "run_times": {"this_property": ["r²SCAN+rVV10 finite-difference Γ-point phonons with their ground state, 2 runs (7 atoms): 8.2 min (147 k-points) and 8.8 min (512 k-points) on 16 vCPUs.", "r²SCAN DFPT permittivity and Born charges with their ground state (7 atoms, 147 k-points, 384-point k-mesh for the field's response in a reduced basis): 94 s on 16 vCPUs (AMD EPYC).", "Together these used 4.9 vCPU-hours."]}}